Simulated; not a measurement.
{"formula": "Ca2NiPt4Sn3", "space_group": "P-4m2", "property": "optical response and colour of a metal", "method": {"name": "r²SCAN", "program": "dft", "known_error": "In our tests on 21 metals, its reflectance near 633 nm missed the measured one by 4 percentage points in the median, but by 19 to 28 in copper, TiN and AuAl₂, and in an earlier test by 38 in VN."}, "notes": ["The spectrum is that of independent particles, without local fields or spin–orbit coupling. The free electrons' damping isn't calculated, but taken as 0.1 eV. The transitions between bands are smeared by 0.1 eV, and their lifetimes, which would smooth peaks and dips, are left out.", "A reflectance is a flat surface's at normal incidence, and the colour is that of its mirror reflection in daylight. They and ε are means over polarisations. The film is free-standing and has that mean ε, and the sunlight is AM1.5G. The sphere is far smaller than the wavelength, and a value for a range is a mean over photon energy.", "The lowest plasmon is taken as the first energy at which ε₁ rises through zero with an ε₂ under 2, or under 5 if that zero is sharp. The strongest peak of energy loss can lie far higher. Over 8 eV ε₁ often grazes zero, so the plasmon can be many eV wide, and another zero could have counted. Its energy hasn't been tested against measurement."], "values": {"unscreened_plasma_energy_of_free_electrons_eV": 3.56, "least_unscreened_plasma_energy_over_polarisations_eV": 2.65, "polarisation_of_plasmon_and_onset": "across c", "lowest_plasmon_eV": 13.59, "interband_onset_eV": null, "reflectance_percent": {"450 nm": 46, "550 nm": 56, "633 nm": 59, "650 nm": 60}, "permittivity_at_633_nm": {"ε1": -7.6, "ε2": 16}, "interband_ε2": {"0.5 eV": 84, "0.75 eV": 42, "1 eV": 33, "1.25 eV": 31, "1.5 eV": 22, "2 eV": 15, "3 eV": 7.6, "5 eV": 7.4}, "plasmonic_quality_−ε1/ε2_at_633_nm": 0.49, "colour_CIELAB": {"L*": 80, "a*": -1, "b*": 10, "C*": 10}, "sunlight_absorbed_by_an_opaque_piece_percent": 39, "daylight_through_a_10_nm_film_percent": 33, "width_of_hyperbolic_range_eV": 0.0, "absorption_of_a_small_sphere_in_water_um2_per_um3": {"400 to 700 nm": 25, "700 to 1350 nm": 5.8}, "mean_interband_ε2_from_800_to_2500_nm": 38}, "structure": {"cell": {"a": 4.151, "c": 11.844}, "sites": [["Ca", "2g", 0, 0.5, 0.2277], ["Ni", "1a", 0, 0, 0], ["Pt", "1c", 0.5, 0.5, 0.5], ["Pt", "1d", 0, 0, 0.5], ["Pt", "2g", 0, 0.5, 0.861], ["Sn", "1b", 0.5, 0.5, 0], ["Sn", "2g", 0, 0.5, 0.6412]], "relaxed_in": "r²SCAN", "starting_structure": "a calculated one from the Alexandria database"}, "ground_state": {"method": "r²SCAN", "program": "dft", "energy_above_hull_meV_per_atom": 97, "magnetic_order": "none"}, "notes_on_the_results": {"notes": ["The free electrons' plasma energy is 3.56 eV (3.9 across c and 2.7 along c). The plasmon is given for light polarised across c, where the crystal conducts best. That polarisation's ε₁ first rises through zero at 2.84 eV, but with an ε₂ of 8.7 that is too damped to count as a plasmon. The lowest zero that is sharp, or has little loss, is the plasmon at 13.59 eV.", "For light polarised across c, the ε₂ of the transitions between bands is already over 1 at 0.3 eV, the lowest energy that is looked at, so no onset is given. A clear window, in which it stays under 1 just above the plasmon, is looked for only where the plasmon lies under 5 eV.", "At 633 nm, by axis, ε is −4.1 + 13i across c and −15 + 21i along c. Depending on the polarisation, it reflects 54% across c and 70% along c, a contrast of 16 points.", "Between 0.5 and 5 eV, a small sphere of it in water absorbs with its most prominent peak at 2.88 eV, where its cross-section for each volume is 40 μm² per μm³ and ε is −2.6 + 5.0i for the polarisation that absorbs most. By 5 eV that cross-section has risen further, to 66. The sphere's plasmon needs ε₁ near −3.5 and a small ε₂.", "From 6.08 eV to 7.90 eV, ε₁ is negative for one polarisation and positive for another, and that is the widest of several such stretches. But to count as hyperbolic it has to be larger in size than ε₂ in both, and no such range is 0.05 eV wide. Within that stretch it comes nearest at 6.64 eV, where ε is 0.50 + 4.3i across c and −1.3 + 3.2i along c."]}, "run_times": {"this_property": ["r²SCAN single point with independent-particle optics (10 atoms, 288 k-points, 173 bands, k·p interpolation between the k-points): 4.7 min on 4 vCPUs (Intel Xeon)."]}}